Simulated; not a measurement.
{"formula": "Y2BiO2", "space_group": "I4/mmm", "property": "core-level shift in X-ray photoemission", "of": {"line": "Bi 4f", "reference": "bismuth, in space group 166"}, "method": {"name": "r²SCAN without spin–orbit coupling, with a core electron lifted to the Fermi level on one atom in a supercell of 45 atoms, and the valence electrons relaxed (ΔSCF). Our own script subtracts the reference crystal's result", "program": "VASP 6.6.1", "known_error": "In our tests on 43 lines of metals it missed the measured shifts by 0.3 eV on average, and Pd's and Pt's in intermetallics were about 0.6 too high."}, "notes": ["A positive shift is a higher binding energy than the reference's. The initial-state part is from the level's depth in the ground state, and the screening part is positive where the hole is screened less well than in the reference. Satellites, vibrations and surfaces are left out.", "The level's depth is from the crystal's own cell, and the screening part from two runs of the supercell with the same settings, with the hole and without. There the hole's atom is a species of its own, and the others may have softer PAW files.", "The reference was calculated at its measured structure."], "caution": "Some of these results are doubtful; see the notes after them.", "values": {"binding_energy_from_the_fermi_level_eV": 156.04, "binding_energy_shift_eV": -0.96, "initial_state_part_eV": -0.62, "screening_part_eV": -0.34, "counted_from": "the Fermi level", "reference_counted_from": "the Fermi level"}, "structure": {"cell": {"a": 3.869, "c": 13.491}, "sites": [["Y", "4e", 0, 0, 0.3314], ["Bi", "2a", 0, 0, 0], ["O", "4d", 0, 0.5, 0.25]], "relaxed_in": "r²SCAN", "starting_structure": "a calculated one from the Materials Project"}, "ground_state": {"method": "r²SCAN", "program": "our DFT code", "energy_above_hull_meV_per_atom": 0, "magnetic_order": "none"}, "notes_on_the_results": {"notes": ["In the supercell of the reference, bismuth, the hole raises the Fermi level by 0.3 eV, so these energies may all be too low by up to that much."]}, "run_times": {"this_property": ["VASP, r²SCAN ground state with its core levels, 2 runs: 60 s (2 atoms, 15×15×15 k-mesh) and 67 s (5 atoms, 972 k-points) on 16 vCPUs (AMD EPYC).", "VASP, r²SCAN ΔSCF core-level binding energy from a ground state and a core-hole run, 2 runs (3×3×3 k-mesh): 3.5 min (32 atoms) and 7.5 min (45 atoms) on 16 vCPUs (AMD EPYC).", "Together these used 3.5 vCPU-hours.", "Its runs, timed or not, include those on its reference."]}}